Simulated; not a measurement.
{"material": "GaAs₀.₆₂₅P₀.₃₇₅/Si₀.₀₉₃₇₅Ge₀.₉₀₆₂₅ on Ge(110)", "family": "junctions between semiconductors of different families", "design": {"substrate": "Ge", "face": "110", "first": "GaAs0.625P0.375", "second": "Si0.09375Ge0.90625"}, "junction": "GaAs₀.₆₂₅P₀.₃₇₅/Si₀.₀₉₃₇₅Ge₀.₉₀₆₂₅ on Ge(110)", "substrate": "Ge", "face": "110", "method": "VASP. Each layer is strained to the substrate's lattice and relaxed in r²SCAN+rVV10. Its band edges are HSE06's, plus the shift that spin–orbit coupling gives the valence edge in r²SCAN. A superlattice of the two, relaxed in r²SCAN, lines them up. An alloy's conduction edge is the centre of its lowest unfolded valley. Its valence edge comes from the centre of its cell's three top levels, split again by the standard three-band formula, with its parents' calculated splitting under this strain and the cell's own strength of spin–orbit coupling.", "check_against_measurements": {"summary": "Against 14 measured junctions between families, the barrier for holes missed by 0.38 eV on average and by up to 0.75. Ten have germanium or its tin alloy as one side, six of them from one laboratory, and all ten steps came out too large in size. Only two join a III–V to a II–VI, and both came out about 0.2 eV too small. The other two, with silicon and copper chloride, came out 0.6 eV too small, and silicon-rich layers were left out of these rules after that was seen. Ten were measured on (001), where the offset depends on the interface's make-up, and all were calculated on (110). Barriers for electrons missed by 0.34 on average, their changes were no better than predicting none, and the gaps weren't scored.", "properties": {"barrier for holes": {"bar": "missed, with values 0.38 eV off on average against a bar of 0.34, though its error in a change is 0.17 where predicting no change has 0.49", "least_change_taken_as_resolved": "0.65 eV"}}, "failed": {"barrier for electrons": "an error in a change of 0.34 eV, against a bar of 0.17 and 0.33 for predicting no change"}}, "limits": "The atoms are at rest and the interfaces abrupt. Each layer is taken as coherent and uniform, whether or not it could be grown so. This method's gaps are mostly too small, by up to about 0.3 eV in cubic III–V compounds, 0.5 in cubic II–VI ones and 0.9 in ZnO, so it can close a narrow gap that is really open. Real interfaces between families mix and dope each other, which is left out. Against the centre of the top levels in cells of 256 atoms, in r²SCAN without spin–orbit coupling, an alloy's valence edge was mostly within 0.04 eV, but up to 0.12 too low in alloys of very unlike anions, whose highest, partly localised level lay up to 0.18 above it. The small cell also mixes the valleys, so the conduction edge can lie 0.3 eV above the cell's lowest level, and is then uncertain by about 0.1.", "definition": "A barrier is the step in energy that a carrier meets in passing from the first layer into the second, as the mean of the superlattice's two interfaces. For electrons it is the second layer's conduction edge less the first's, and for holes the first layer's valence edge less the second's.", "barriers_eV": {"HSE06": {"electrons": -0.154, "holes": -0.621}, "HSE06 with spin–orbit coupling": {"electrons": -0.154, "holes": -0.649}}, "alignment_as_calculated": "of type I, with both carriers in the second layer, though its smaller barrier is near enough to zero for the method's error to change the type", "first_layer": {"material": "GaAs0.625P0.375", "cell": "one special quasirandom structure of 32 atoms", "unstrained_a_by_Vegards_law_A": 5.57, "mean_strain_in_plane_percent": 1.44, "strain_along_growth_axis_percent": -0.76, "mean_tensile_stress_in_plane_GPa": 2.5, "mean_bond_lengths_A": {"Ga–As": 2.454, "Ga–P": 2.389}, "band_gap_eV": {"HSE06": 1.601, "HSE06 with spin–orbit coupling": 1.552}, "HSE06_valleys_above_conduction_edge_eV": {"Γ": [0.0], "L": [0.12, 0.12, 0.32, 0.32], "Δ": [0.37, 0.37, 0.39], "X": [0.4, 0.4, 0.39]}, "splitting_of_top_two_valence_bands_from_its_parents_under_this_strain_eV": 0.119, "small_cells_own_highest_level_above_the_valence_edge_eV": 0.023, "structure_before_relaxing": {"cell_A": [[7.99, 0.0, 0.0], [0.0, 11.3, 0.0], [0.0, 0.0, 7.81]], "symbols": ["Ga", "As", "Ga", "As", "Ga", "As", "Ga", "As", "Ga", "As", "Ga", "As", "Ga", "As", "Ga", "P", "Ga", "As", "Ga", "As", "Ga", "As", "Ga", "P", "Ga", "P", "Ga", "P", "Ga", "P", "Ga", "P"], "positions_A": [[0.0, 0.0, 0.976], [0.0, 1.412, 2.929], [1.998, 2.825, 2.929], [1.998, 4.238, 0.976], [0.0, 0.0, 4.881], [0.0, 1.412, 6.834], [1.998, 2.825, 6.834], [1.998, 4.238, 4.881], [0.0, 5.65, 0.976], [0.0, 7.062, 2.929], [1.998, 8.475, 2.929], [1.998, 9.888, 0.976], [0.0, 5.65, 4.881], [0.0, 7.062, 6.834], [1.998, 8.475, 6.834], [1.998, 9.888, 4.881], [3.995, 0.0, 0.976], [3.995, 1.412, 2.929], [5.993, 2.825, 2.929], [5.993, 4.238, 0.976], [3.995, 0.0, 4.881], [3.995, 1.412, 6.834], [5.993, 2.825, 6.834], [5.993, 4.238, 4.881], [3.995, 5.65, 0.976], [3.995, 7.062, 2.929], [5.993, 8.475, 2.929], [5.993, 9.888, 0.976], [3.995, 5.65, 4.881], [3.995, 7.062, 6.834], [5.993, 8.475, 6.834], [5.993, 9.888, 4.881]]}, "structure_after_relaxing": {"cell_A": [[7.99, 0.0, 0.0], [0.0, 11.3, 0.0], [0.0, 0.0, 7.817]], "symbols": ["Ga", "As", "Ga", "As", "Ga", "As", "Ga", "As", "Ga", "As", "Ga", "As", "Ga", "As", "Ga", "P", "Ga", "As", "Ga", "As", "Ga", "As", "Ga", "P", "Ga", "P", "Ga", "P", "Ga", "P", "Ga", "P"], "positions_A": [[-0.055, -0.057, 0.977], [-0.016, 1.395, 2.947], [2.003, 2.805, 2.933], [2.013, 4.27, 0.977], [-0.001, -0.103, 4.886], [-0.016, 1.395, 6.825], [2.003, 2.805, 6.838], [2.01, 4.27, 4.886], [-0.001, 5.667, 0.977], [-0.013, 7.097, 2.947], [2.047, 8.456, 2.981], [2.012, 9.873, 0.977], [-0.053, 5.62, 4.886], [-0.013, 7.097, 6.825], [2.047, 8.456, 6.79], [2.014, 9.868, 4.886], [4.048, -0.035, 0.977], [4.01, 1.398, 2.947], [5.986, 2.854, 2.983], [5.978, 4.27, 0.977], [3.997, -0.083, 4.886], [4.01, 1.398, 6.824], [5.986, 2.854, 6.788], [5.977, 4.27, 4.886], [3.998, 5.739, 0.977], [4.011, 7.093, 2.946], [5.946, 8.502, 2.934], [5.976, 9.869, 0.977], [4.046, 5.693, 4.886], [4.011, 7.093, 6.826], [5.946, 8.502, 6.837], [5.977, 9.87, 4.886]]}}, "second_layer": {"material": "Si0.09375Ge0.90625", "cell": "one special quasirandom structure of 32 atoms", "unstrained_a_by_Vegards_law_A": 5.63, "mean_strain_in_plane_percent": 0.36, "strain_along_growth_axis_percent": -0.21, "mean_tensile_stress_in_plane_GPa": 0.7, "mean_bond_lengths_A": {"Ge–Ge": 2.449, "Si–Ge": 2.413, "Si–Si": 2.373}, "band_gap_eV": {"HSE06": 0.825, "HSE06 with spin–orbit coupling": 0.749}, "HSE06_valleys_above_conduction_edge_eV": {"L": [0.02, 0.0, 0.06, 0.07], "Δ": [0.18, 0.18, 0.19], "Γ": [0.26], "X": [0.32, 0.34, 0.31]}, "splitting_of_top_two_valence_bands_from_its_parents_under_this_strain_eV": 0.029, "small_cells_own_highest_level_above_the_valence_edge_eV": 0.006, "structure_before_relaxing": {"cell_A": [[7.99, 0.0, 0.0], [0.0, 11.3, 0.0], [0.0, 0.0, 7.945]], "symbols": ["Si", "Si", "Ge", "Ge", "Ge", "Ge", "Si", "Ge", "Ge", "Ge", "Ge", "Ge", "Ge", "Ge", "Ge", "Ge", "Ge", "Ge", "Ge", "Ge", "Ge", "Ge", "Ge", "Ge", "Ge", "Ge", "Ge", "Ge", "Ge", "Ge", "Ge", "Ge"], "positions_A": [[0.0, 0.0, 0.993], [0.0, 1.412, 2.979], [1.998, 2.825, 2.979], [1.998, 4.238, 0.993], [0.0, 0.0, 4.966], [0.0, 1.412, 6.952], [1.998, 2.825, 6.952], [1.998, 4.238, 4.966], [0.0, 5.65, 0.993], [0.0, 7.062, 2.979], [1.998, 8.475, 2.979], [1.998, 9.888, 0.993], [0.0, 5.65, 4.966], [0.0, 7.062, 6.952], [1.998, 8.475, 6.952], [1.998, 9.888, 4.966], [3.995, 0.0, 0.993], [3.995, 1.412, 2.979], [5.993, 2.825, 2.979], [5.993, 4.238, 0.993], [3.995, 0.0, 4.966], [3.995, 1.412, 6.952], [5.993, 2.825, 6.952], [5.993, 4.238, 4.966], [3.995, 5.65, 0.993], [3.995, 7.062, 2.979], [5.993, 8.475, 2.979], [5.993, 9.888, 0.993], [3.995, 5.65, 4.966], [3.995, 7.062, 6.952], [5.993, 8.475, 6.952], [5.993, 9.888, 4.966]]}, "structure_after_relaxing": {"cell_A": [[7.99, 0.0, 0.0], [0.0, 11.3, 0.0], [0.0, 0.0, 7.946]], "symbols": ["Si", "Si", "Ge", "Ge", "Ge", "Ge", "Si", "Ge", "Ge", "Ge", "Ge", "Ge", "Ge", "Ge", "Ge", "Ge", "Ge", "Ge", "Ge", "Ge", "Ge", "Ge", "Ge", "Ge", "Ge", "Ge", "Ge", "Ge", "Ge", "Ge", "Ge", "Ge"], "positions_A": [[0.004, 0.025, 1.015], [0.001, 1.393, 2.954], [1.967, 2.795, 2.975], [1.994, 4.211, 0.97], [0.004, 0.026, 4.944], [0.027, 1.415, 6.98], [1.993, 2.818, 6.956], [1.989, 4.205, 4.988], [0.005, 5.642, 0.989], [0.005, 7.058, 2.98], [1.993, 8.479, 2.976], [1.966, 9.918, 0.998], [0.005, 5.641, 4.97], [-0.0, 7.065, 6.952], [1.988, 8.486, 6.957], [1.992, 9.895, 4.962], [3.99, 0.004, 0.99], [3.995, 1.415, 2.979], [6.024, 2.794, 2.975], [5.997, 4.234, 0.996], [3.99, 0.004, 4.97], [3.968, 1.437, 6.953], [5.997, 2.817, 6.956], [6.002, 4.227, 4.962], [3.991, 5.636, 0.993], [3.991, 7.064, 2.975], [5.997, 8.479, 2.976], [6.023, 9.924, 0.994], [3.991, 5.635, 4.966], [3.995, 7.071, 6.957], [6.002, 8.486, 6.957], [5.997, 9.902, 4.967]]}}, "superlattice_before_relaxing": {"cell_A": [[7.99, 0.0, 0.0], [0.0, 11.3, 0.0], [0.0, 0.0, 31.526]], "symbols": ["Ga", "As", "Ga", "As", "Ga", "As", "Ga", "As", "Ga", "As", "Ga", "As", "Ga", "As", "Ga", "P", "Ga", "As", "Ga", "As", "Ga", "As", "Ga", "P", "Ga", "P", "Ga", "P", "Ga", "P", "Ga", "P", "Ga", "As", "Ga", "As", "Ga", "As", "Ga", "As", "Ga", "As", "Ga", "As", "Ga", "As", "Ga", "P", "Ga", "As", "Ga", "As", "Ga", "As", "Ga", "P", "Ga", "P", "Ga", "P", "Ga", "P", "Ga", "P", "Si", "Si", "Ge", "Ge", "Ge", "Ge", "Si", "Ge", "Ge", "Ge", "Ge", "Ge", "Ge", "Ge", "Ge", "Ge", "Ge", "Ge", "Ge", "Ge", "Ge", "Ge", "Ge", "Ge", "Ge", "Ge", "Ge", "Ge", "Ge", "Ge", "Ge", "Ge", "Si", "Si", "Ge", "Ge", "Ge", "Ge", "Si", "Ge", "Ge", "Ge", "Ge", "Ge", "Ge", "Ge", "Ge", "Ge", "Ge", "Ge", "Ge", "Ge", "Ge", "Ge", "Ge", "Ge", "Ge", "Ge", "Ge", "Ge", "Ge", "Ge", "Ge", "Ge"], "positions_A": [[7.935, 11.243, 0.977], [7.974, 1.395, 2.947], [2.003, 2.805, 2.933], [2.013, 4.27, 0.977], [7.989, 11.197, 4.886], [7.974, 1.395, 6.825], [2.003, 2.805, 6.838], [2.01, 4.27, 4.886], [7.99, 5.667, 0.977], [7.977, 7.097, 2.947], [2.047, 8.456, 2.981], [2.012, 9.873, 0.977], [7.937, 5.62, 4.886], [7.977, 7.097, 6.825], [2.047, 8.456, 6.79], [2.014, 9.868, 4.886], [4.048, 11.265, 0.977], [4.01, 1.398, 2.947], [5.986, 2.854, 2.983], [5.978, 4.27, 0.977], [3.997, 11.217, 4.886], [4.01, 1.398, 6.824], [5.986, 2.854, 6.788], [5.977, 4.27, 4.886], [3.998, 5.739, 0.977], [4.011, 7.093, 2.946], [5.946, 8.502, 2.934], [5.976, 9.869, 0.977], [4.046, 5.693, 4.886], [4.011, 7.093, 6.826], [5.946, 8.502, 6.837], [5.977, 9.87, 4.886], [7.935, 11.243, 8.794], [7.974, 1.395, 10.764], [2.003, 2.805, 10.751], [2.013, 4.27, 8.794], [7.989, 11.197, 12.703], [7.974, 1.395, 14.642], [2.003, 2.805, 14.655], [2.01, 4.27, 12.703], [7.99, 5.667, 8.794], [7.977, 7.097, 10.764], [2.047, 8.456, 10.799], [2.012, 9.873, 8.794], [7.937, 5.62, 12.703], [7.977, 7.097, 14.642], [2.047, 8.456, 14.608], [2.014, 9.868, 12.703], [4.048, 11.265, 8.794], [4.01, 1.398, 10.765], [5.986, 2.854, 10.8], [5.978, 4.27, 8.794], [3.997, 11.217, 12.703], [4.01, 1.398, 14.642], [5.986, 2.854, 14.606], [5.977, 4.27, 12.703], [3.998, 5.739, 8.794], [4.011, 7.093, 10.763], [5.946, 8.502, 10.751], [5.976, 9.869, 8.794], [4.046, 5.693, 12.703], [4.011, 7.093, 14.643], [5.946, 8.502, 14.655], [5.977, 9.87, 12.703], [0.004, 0.025, 16.65], [0.001, 1.393, 18.589], [1.967, 2.795, 18.609], [1.994, 4.211, 16.605], [0.004, 0.026, 20.578], [0.027, 1.415, 22.614], [1.993, 2.818, 22.591], [1.989, 4.205, 20.623], [0.005, 5.642, 16.623], [0.005, 7.058, 18.614], [1.993, 8.479, 18.61], [1.966, 9.918, 16.633], [0.005, 5.641, 20.605], [7.99, 7.065, 22.587], [1.988, 8.486, 22.592], [1.992, 9.895, 20.597], [3.99, 0.004, 16.624], [3.995, 1.415, 18.614], [6.024, 2.794, 18.609], [5.997, 4.234, 16.631], [3.99, 0.004, 20.604], [3.968, 1.437, 22.588], [5.997, 2.817, 22.59], [6.002, 4.227, 20.596], [3.991, 5.636, 16.628], [3.991, 7.064, 18.61], [5.997, 8.479, 18.61], [6.023, 9.924, 16.628], [3.991, 5.635, 20.6], [3.995, 7.071, 22.591], [6.002, 8.486, 22.591], [5.997, 9.902, 20.601], [0.004, 0.025, 24.595], [0.001, 1.393, 26.534], [1.967, 2.795, 26.555], [1.994, 4.211, 24.55], [0.004, 0.026, 28.524], [0.027, 1.415, 30.56], [1.993, 2.818, 30.536], [1.989, 4.205, 28.569], [0.005, 5.642, 24.569], [0.005, 7.058, 26.56], [1.993, 8.479, 26.556], [1.966, 9.918, 24.578], [0.005, 5.641, 28.55], [7.99, 7.065, 30.533], [1.988, 8.486, 30.537], [1.992, 9.895, 28.542], [3.99, 0.004, 24.57], [3.995, 1.415, 26.559], [6.024, 2.794, 26.555], [5.997, 4.234, 24.576], [3.99, 0.004, 28.55], [3.968, 1.437, 30.533], [5.997, 2.817, 30.536], [6.002, 4.227, 28.542], [3.991, 5.636, 24.573], [3.991, 7.064, 26.555], [5.997, 8.479, 26.556], [6.023, 9.924, 24.574], [3.991, 5.635, 28.546], [3.995, 7.071, 30.537], [6.002, 8.486, 30.537], [5.997, 9.902, 28.547]]}, "superlattice_after_relaxing": {"cell_A": [[7.99, 0.0, 0.0], [0.0, 11.3, 0.0], [0.0, 0.0, 31.526]], "symbols": ["Ga", "As", "Ga", "As", "Ga", "As", "Ga", "As", "Ga", "As", "Ga", "As", "Ga", "As", "Ga", "P", "Ga", "As", "Ga", "As", "Ga", "As", "Ga", "P", "Ga", "P", "Ga", "P", "Ga", "P", "Ga", "P", "Ga", "As", "Ga", "As", "Ga", "As", "Ga", "As", "Ga", "As", "Ga", "As", "Ga", "As", "Ga", "P", "Ga", "As", "Ga", "As", "Ga", "As", "Ga", "P", "Ga", "P", "Ga", "P", "Ga", "P", "Ga", "P", "Si", "Si", "Ge", "Ge", "Ge", "Ge", "Si", "Ge", "Ge", "Ge", "Ge", "Ge", "Ge", "Ge", "Ge", "Ge", "Ge", "Ge", "Ge", "Ge", "Ge", "Ge", "Ge", "Ge", "Ge", "Ge", "Ge", "Ge", "Ge", "Ge", "Ge", "Ge", "Si", "Si", "Ge", "Ge", "Ge", "Ge", "Si", "Ge", "Ge", "Ge", "Ge", "Ge", "Ge", "Ge", "Ge", "Ge", "Ge", "Ge", "Ge", "Ge", "Ge", "Ge", "Ge", "Ge", "Ge", "Ge", "Ge", "Ge", "Ge", "Ge", "Ge", "Ge"], "positions_A": [[7.938, 11.233, 0.934], [7.971, 1.305, 2.965], [2.0, 2.702, 2.93], [2.006, 4.186, 0.972], [7.988, 11.116, 4.902], [7.974, 1.317, 6.84], [2.002, 2.728, 6.828], [2.01, 4.193, 4.87], [7.991, 5.625, 0.949], [7.977, 7.012, 2.955], [2.046, 8.369, 2.993], [2.006, 9.844, 1.021], [7.936, 5.544, 4.896], [7.978, 7.019, 6.836], [2.046, 8.379, 6.796], [2.013, 9.79, 4.892], [4.046, 11.247, 0.928], [4.013, 1.307, 2.958], [5.988, 2.759, 3.006], [5.984, 4.213, 1.027], [3.997, 11.136, 4.898], [4.01, 1.321, 6.833], [5.986, 2.775, 6.794], [5.977, 4.194, 4.895], [3.995, 5.674, 1.012], [4.01, 7.009, 2.985], [5.946, 8.423, 2.935], [5.983, 9.84, 0.997], [4.046, 5.616, 4.913], [4.009, 7.015, 6.845], [5.946, 8.422, 6.836], [5.977, 9.79, 4.887], [7.935, 11.168, 8.812], [7.974, 1.316, 10.792], [2.003, 2.725, 10.745], [2.012, 4.189, 8.787], [7.989, 11.095, 12.723], [7.982, 1.331, 14.659], [1.998, 2.777, 14.683], [2.011, 4.187, 12.69], [7.99, 5.589, 8.804], [7.976, 7.021, 10.774], [2.048, 8.376, 10.789], [2.011, 9.798, 8.794], [7.94, 5.529, 12.705], [7.984, 7.041, 14.627], [2.046, 8.441, 14.646], [2.017, 9.78, 12.689], [4.047, 11.188, 8.803], [4.011, 1.321, 10.776], [5.986, 2.776, 10.795], [5.979, 4.191, 8.793], [3.997, 11.127, 12.709], [4.003, 1.356, 14.627], [5.991, 2.818, 14.63], [5.977, 4.186, 12.691], [3.997, 5.657, 8.803], [4.011, 7.014, 10.765], [5.944, 8.423, 10.731], [5.976, 9.794, 8.784], [4.044, 5.611, 12.702], [4.003, 7.039, 14.628], [5.947, 8.454, 14.648], [5.974, 9.78, 12.674], [-0.003, 0.046, 16.671], [0.002, 1.479, 18.567], [1.967, 2.891, 18.621], [1.997, 4.272, 16.601], [0.004, 0.112, 20.56], [0.029, 1.494, 22.6], [1.993, 2.896, 22.602], [1.989, 4.279, 20.639], [-0.0, 5.683, 16.657], [0.005, 7.149, 18.613], [1.993, 8.572, 18.604], [1.965, 9.942, 16.583], [0.007, 5.718, 20.597], [7.99, 7.145, 22.578], [1.988, 8.567, 22.59], [1.992, 9.978, 20.595], [3.998, 0.02, 16.675], [3.994, 1.509, 18.607], [6.024, 2.887, 18.595], [5.994, 4.273, 16.577], [3.99, 0.088, 20.594], [3.967, 1.517, 22.58], [5.998, 2.896, 22.59], [6.003, 4.303, 20.592], [3.997, 5.705, 16.602], [3.991, 7.158, 18.582], [5.998, 8.566, 18.617], [6.026, 9.94, 16.595], [3.99, 5.71, 20.573], [3.996, 7.151, 22.57], [6.002, 8.569, 22.598], [5.998, 9.986, 20.606], [0.004, 0.106, 24.578], [0.002, 1.474, 26.506], [1.965, 2.877, 26.562], [1.994, 4.291, 24.557], [0.005, 0.126, 28.491], [0.027, 1.46, 30.546], [2.0, 2.853, 30.521], [1.988, 4.287, 28.583], [0.005, 5.722, 24.559], [0.006, 7.136, 26.548], [1.993, 8.56, 26.562], [1.965, 9.998, 24.58], [0.004, 5.734, 28.542], [7.985, 7.104, 30.556], [1.995, 8.505, 30.497], [1.991, 9.989, 28.547], [3.991, 0.083, 24.56], [3.994, 1.497, 26.543], [6.026, 2.874, 26.557], [5.997, 4.314, 24.577], [3.99, 0.097, 28.533], [3.967, 1.463, 30.551], [5.989, 2.853, 30.507], [6.003, 4.317, 28.546], [3.991, 5.718, 24.56], [3.99, 7.143, 26.549], [5.998, 8.558, 26.578], [6.025, 10.003, 24.587], [3.992, 5.718, 28.542], [3.999, 7.104, 30.564], [5.995, 8.535, 30.543], [6.0, 10.0, 28.569]]}, "run_times": ["r²SCAN+rVV10 relaxation of a strained layer in VASP, 2 runs (32 atoms): 1,302 to 2,085 s each on 16 vCPUs (AMD EPYC, Intel Xeon).", "r²SCAN and HSE06 levels of a strained layer in VASP, 2 runs (32 atoms): 1,620 to 5,006 s each on 16 vCPUs (AMD EPYC).", "r²SCAN levels of a strained layer, without and with spin–orbit coupling, in VASP, 2 runs (32 atoms): 630 to 1,039 s each on 16 vCPUs (AMD EPYC, Intel Xeon).", "r²SCAN relaxation of the superlattice in VASP (128 atoms): 2,038 s on 60 vCPUs (AMD EPYC)."]}